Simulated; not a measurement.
{"formula": "YRuIn", "space_group": "P-62m", "property": "optical response and colour of a metal", "method": {"name": "r²SCAN", "program": "dft", "known_error": "In our tests on 21 metals, its reflectance near 633 nm missed the measured one by 4 percentage points in the median, but by 19 to 28 in copper, TiN and AuAl₂, and in an earlier test by 38 in VN."}, "notes": ["The spectrum is that of independent particles, without local fields or spin–orbit coupling. The free electrons' damping isn't calculated, but taken as 0.1 eV. The transitions between bands are smeared by 0.1 eV, and their lifetimes, which would smooth peaks and dips, are left out.", "A reflectance is a flat surface's at normal incidence, and the colour is that of its mirror reflection in daylight. They and ε are means over polarisations. The film is free-standing and has that mean ε, and the sunlight is AM1.5G. The sphere is far smaller than the wavelength, and a value for a range is a mean over photon energy.", "The lowest plasmon is taken as the first energy at which ε₁ rises through zero with an ε₂ under 2, or under 5 if that zero is sharp. The strongest peak of energy loss can lie far higher. Over 8 eV ε₁ often grazes zero, so the plasmon can be many eV wide, and another zero could have counted. Its energy hasn't been tested against measurement."], "structure": {"cell": {"a": 7.403, "c": 4.001}, "sites": [["Y", "3f", 0.408, 0, 0], ["Ru", "1a", 0, 0, 0], ["Ru", "2d", "1/3", "2/3", 0.5], ["In", "3g", 0.7445, 0, 0.5]], "relaxed_in": "r²SCAN", "starting_structure": "a calculated one from the Alexandria database"}, "values": {"unscreened_plasma_energy_of_free_electrons_eV": 2.94, "least_unscreened_plasma_energy_over_polarisations_eV": 2.83, "polarisation_of_plasmon_and_onset": "none, as they are those of the mean ε", "lowest_plasmon_eV": 13.72, "interband_onset_eV": null, "reflectance_percent": {"450 nm": 55, "550 nm": 61, "633 nm": 61, "650 nm": 61}, "permittivity_at_633_nm": {"ε1": -6.3, "ε2": 21}, "interband_ε2": {"0.5 eV": 89, "0.75 eV": 64, "1 eV": 56, "1.25 eV": 42, "1.5 eV": 29, "2 eV": 21, "3 eV": 12, "5 eV": 5.5}, "plasmonic_quality_−ε1/ε2_at_633_nm": 0.29, "colour_CIELAB": {"L*": 82, "a*": -2, "b*": 6, "C*": 6}, "sunlight_absorbed_by_an_opaque_piece_percent": 36, "daylight_through_a_10_nm_film_percent": 23, "width_of_hyperbolic_range_eV": 0.0, "absorption_of_a_small_sphere_in_water_um2_per_um3": {"400 to 700 nm": 18, "700 to 1350 nm": 4.2}, "mean_interband_ε2_from_800_to_2500_nm": 54}, "ground_state": {"method": "r²SCAN", "program": "dft", "energy_above_hull_meV_per_atom": 67, "magnetic_order": "none"}, "notes_on_the_results": {"notes": ["The free electrons' plasma energy is 2.94 eV (3.0 across c and 2.8 along c). The mean ε₁ first rises through zero at 3.80 eV, but with an ε₂ of 8.4 that is too damped to count as a plasmon. The lowest zero that is sharp, or has little loss, is the plasmon at 13.72 eV.", "Up to 8 eV, the mean ε₂ of the transitions between bands has a local peak of 9.6 at 4.0 eV. It is already over 1 at 0.3 eV, the lowest energy that is looked at, so no onset is given. A clear window, in which it stays under 1 just above the plasmon, is looked for only where the plasmon lies under 5 eV.", "At 633 nm, by axis, ε is −10 + 21i across c and 1.3 + 21i along c. Depending on the polarisation, it reflects 65% across c and 54% along c, a contrast of 11 points.", "Between 0.5 and 5 eV, a small sphere of it in water absorbs with its most prominent peak at 3.63 eV, where its cross-section for each volume is 48 μm² per μm³ and ε is −0.82 + 7.0i for the polarisation that absorbs most. By 5 eV that cross-section has risen further, to 90. The sphere's plasmon needs ε₁ near −3.5 and a small ε₂.", "From 0.33 eV to 0.59 eV, ε₁ is negative for one polarisation and positive for another, and that is the widest of several such stretches. But to count as hyperbolic it has to be larger in size than ε₂ in both, and no such range is 0.05 eV wide. Within that stretch it comes nearest at 0.45 eV, where ε is 11 + 104i across c and −31 + 105i along c."]}, "run_times": {"this_property": ["r²SCAN single point with independent-particle optics (9 atoms, 396 k-points, 146 bands, k·p interpolation between the k-points): 90 s on 4 vCPUs (AMD EPYC)."]}}